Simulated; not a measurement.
{"formula": "MnCo3Ga4", "space_group": "P4/mmm", "property": "surface energy and work function", "of": {"face": "(0 0 1)", "termination": "half a plane of Mn, with Ga at 1.66 Å beneath it as cut"}, "method": {"name": "r²SCAN on a slab", "program": "dft", "known_error": "In our r²SCAN tests on four faces of Fe and Ni, work functions were 0.25 to 1.0 eV too low, and Fe's mean surface energy matched measurement; other magnets' are untested."}, "notes": ["The slab was started in the crystal's magnetic order, and no other was tried at the face.", "The surface stress is rough: in our test on one face of a metal, it went from 0.8 to 1.9 N/m with the mesh and the thickness.", "The moments are sizes, for each element's outermost atoms, however deep those lie. Each is within a sphere whose radius is about 0.4 of its atom's shortest bond, so a change in that bond at the face changes the value by that alone.", "The cut leaves half of one plane on each side, and a face that ends in a whole plane can have very different values.", "The cut breaks 48.0 Mn–Ga (2.63 Å) and 12.0 Mn–Mn (2.89 Å) bonds per nm², for the two new faces together.", "The slab is bare and stoichiometric. A learned potential (PET-OMat) chose its cut and starting positions, from which r²SCAN relaxed it. A reconstruction may have been missed, and no other thickness was tried.", "The remaining notes are on the crystal's structure and ground state.", "r²SCAN puts the magnetic metals Cr, Fe and Co too low in energy beside many of their compounds, so one that has been made can seem unstable, most of all where that element is among its competing phases.", "r²SCAN can give a metal moments that are too large, or that the real one lacks, and can choose the wrong order."], "structure": {"cell": {"a": 2.887, "c": 11.696}, "sites": [["Mn", "1a", 0, 0, 0], ["Co", "1b", 0, 0, 0.5], ["Co", "2g", 0, 0, 0.2593], ["Ga", "2h", 0.5, 0.5, 0.1417], ["Ga", "2h", 0.5, 0.5, 0.3801]], "relaxed_in": "r²SCAN", "starting_structure": "a calculated one from the Alexandria database", "slab": {"atoms": 16, "thickness_A": 11.7, "surface_cell": {"a": 2.89, "b": 5.77, "gamma": 90.0}}}, "values": {"surface_energy_J_per_m2": 1.48, "work_function_eV": 3.99, "tensile_surface_stress_averaged_over_directions_N_per_m": 1.6, "outer_atoms_move_out_from_slab_middle_A": {"Mn": -0.06}, "moment_within_spheres_of_topmost_atoms_μB": {"Mn": 4.05, "Co": 0.78}, "their_moment_within_spheres_in_the_crystal_μB": {"Mn": 3.19, "Co": 0.85}}, "ground_state": {"method": "r²SCAN", "program": "dft", "energy_above_hull_meV_per_atom": 39, "magnetic_order": "ferrimagnetic"}, "notes_on_the_results": {"notes": ["Another cut of this face gives 1.58 J/m², as the mean of its two sides."]}, "run_times": {"this_property": ["The learned potential PET-OMat, first guess at the structure, which DFT may not use (8 atoms): 10 s on 4 vCPUs (AMD EPYC).", "The learned potential PET-OMat, screening and relaxations of candidate slabs, 3 runs (at most 96 atoms): from 18 s (1 face) to 2.6 min (15 faces) on 16 vCPUs, summing to 3.3 min.", "r²SCAN relaxation in a fixed cell, 5 runs (spin-polarised, cell with vacuum): from 15 s (8 atoms, 169 k-points, 4 steps) to 4.1 min (48 atoms, 39 k-points, 6 steps) on 16 vCPUs (Intel Xeon), summing to 11 min.", "r²SCAN single point, 3 runs (spin-polarised): from 3 s (8 atoms, 2,166 k-points) to 10 s (48 atoms, 76 k-points, cell with vacuum) on one H100 GPU, summing to 18 s.", "r²SCAN single point, 2 runs (8 atoms, spin-polarised): 48 s (361 k-points, cell with vacuum) and 2.6 min (2,432 k-points) on 4 vCPUs (Intel Xeon).", "r²SCAN single point, 4 runs (spin-polarised): from 30 s (8 atoms, 2,185 k-points) to 4.0 min (32 atoms, 95 k-points, cell with vacuum) on 16 vCPUs (Intel Xeon), summing to 8.2 min.", "Together these used 6.2 vCPU-hours and 18 s of an H100.", "These runs were for 5 cuts of its faces together."]}}